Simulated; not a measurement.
{"series": "Zn in place of Al at the dislocations of AlSb", "what_changes": "the dislocation", "about": "These values are gathered from the members' own records, and the series may have further members that aren't given here. A pair of members is compared in the methods that have both. The methods disagree on it if two put it in opposite orders, each by more than any stated margin, and it's otherwise too close to tell if one is within that margin. Signs are counted likewise. A percentage is null where the mean size is within the margin. Agreement between methods doesn't show that they're right.", "quantities": [{"quantity": "the binding energy at the best place found, with the Fermi level at mid-gap unless a note says otherwise, in eV (positive for attraction)", "methods_and_checks": ["Plane-wave PAW DFT, on periodic arrays of dislocations 1 to 4 nm apart. r²SCAN relaxed the structures, and the other methods are single points. This kind of calculation missed its small check against measurements. In Si, r²SCAN binds neutral O 44% and neutral B 90% more strongly than measured, and neutral Au 53% more weakly, though measurements average over sites. A weaker check of sites, mostly against images of nitride alloys, passed with 9 of 10: in eight cases in GaN, AlN and diamond (four from one experiment) r²SCAN puts the solute on the observed side of the core, as its size alone would, and in GaN it picks the dislocation that gathers more Al, but not the one that gathers more Mg. Binding energies in other hosts, and the charge levels, are unchecked."], "members": [{"member": "30° Shockley partial (Al core)", "note": "Its charge is −1 at the core and −1 in the perfect crystal. Its record lists doubts.", "r²SCAN": -0.05, "HSE06": -0.02, "dielectric-dependent r²SCAN hybrid": -0.04}, {"member": "30° Shockley partial (Sb core)", "note": "Its charge is −1 at the core and −1 in the perfect crystal. Its record lists doubts.", "r²SCAN": 0.3}, {"member": "90° Shockley partial (Al core; double period)", "note": "Its charge is −1 at the core and −1 in the perfect crystal. Its record lists doubts.", "HSE06": -0.1}, {"member": "90° Shockley partial (Sb core; double period)", "note": "Its charge is −1 at the core and −1 in the perfect crystal. Its Fermi level is 40% of the way up the gap. Its record lists doubts."}]}]}